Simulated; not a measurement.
{"formula": "Zn2V3O8", "space_group": "P6_3mc", "property": "orbital make-up of the electronic states", "method": {"name": "r²SCAN+U (U = 1 eV on V), with Löwdin's projections of the states", "program": "our DFT code", "known_error": "In our tests on eleven compounds of Cr to Ni, VASP's U, which acts on other orbitals than our DFT code's, gave the d states 1 to 9 points more of the valence edge, in one made the lowest empty state another band's, and moved the d states' centre up by up to 0.4 eV and the anion's p down by up to 0.6 in the five where those were compared, while another choice of orbitals often changes a share by 10 to 60% of itself."}, "notes": ["Our DFT code projects the states on free atoms' orbitals, made orthogonal by Löwdin's method, and our own script averages over energy, so counts and shares are approximate.", "A shell's centre is the mean energy of the middle 80% of its filled states, over all its element's atoms, and its marks are the means around their 10% and 90% points. Its count includes its share of the bonds, so a formally empty shell has one too.", "What a shell has below the lowest energy that is counted, as in the 2s bands of N, O and F, is left out, so its count can be short.", "In our tests against measurement (in arXiv:1505.05245 and arXiv:2007.11150), r²SCAN put the d states of Zn and Cd 1.6 to 3.2 eV too high.", "Energies are from the valence-band top, and states are counted down to −12 eV, or −17 for Zn 3d. A shell may have gaps between its marks, so its centre is a mean and needn't be a level. Weight in a distant band can pull a mark far out, and the centre too.", "The U lowers the filled states of the shell that it acts on and raises the empty ones, so these figures depend on its size.", "The shares of the highest filled and the lowest empty state are means over any states that are degenerate with them. Those within 0.3 eV can differ, since a flatter band nearby can outweigh that state.", "The rest of the states lies in shells that aren't named, such as most elements' outer s, or in no orbital, as between the atoms. Most metals' empty p shells aren't projected on, so their neighbours' counts and shares take in part of that weight.", "The remaining notes are on the crystal's structure and ground state.", "r²SCAN+U can choose the wrong magnetic order, or give one to a crystal that really has none.", "A U can give moments to a compound with one d electron that really has none, as it does the metal SrVO₃, and VO₂, whose ions really pair."], "caution": "The crystal's structure or ground state is in some doubt; see the notes after the results.", "structure": {"cell": {"a": 5.806, "c": 9.385}, "sites": [["Zn", "2b", "1/3", "2/3", 0], ["Zn", "2b", "1/3", "2/3", 0.3998], ["V", "6c", 0.161, 0.839, 0.6813], ["O", "2a", 0, 0, 0.0689], ["O", "2b", "1/3", "2/3", 0.791], ["O", "6c", 0.1632, 0.8368, 0.2792], ["O", "6c", 0.4832, 0.5168, 0.5624]], "relaxed_in": "r²SCAN+U (U = 1 eV on V)", "starting_structure": "a calculated one from the Materials Project"}, "values": {"filled_shells": {"Zn 3d": {"electrons_per_atom": 9.9, "centre_eV": -5.24, "lower_mark_eV": -6.4, "upper_mark_eV": -3.0}, "V 3d": {"electrons_per_atom": 2.9, "centre_eV": -3.65, "lower_mark_eV": -6.3, "upper_mark_eV": -0.3}, "O 2p": {"electrons_per_atom": 5.0, "centre_eV": -4.03, "lower_mark_eV": -6.4, "upper_mark_eV": -1.8}}, "shares_within_0.3_eV_of_the_valence_band_top_percent": {"V 3d": 63, "O 2p": 32, "Zn 3d": 2, "the rest": 4}, "shares_within_0.3_eV_of_the_conduction_band_bottom_percent": {"V 3d": 79, "O 2p": 18, "the rest": 3}, "shares_of_the_highest_filled_state_percent": {"V 3d": 62, "O 2p": 33, "Zn 3d": 2, "the rest": 2}, "shares_of_the_lowest_empty_state_percent": {"V 3d": 81, "O 2p": 16, "the rest": 2}, "other_spins_edge_below_the_valence_band_top_eV": 1.21, "other_spins_edge_above_the_conduction_band_bottom_eV": 0.6, "top_and_bottom_have_opposite_spins": false}, "ground_state": {"method": "r²SCAN+U", "program": "our DFT code", "energy_above_hull_meV_per_atom": 35, "magnetic_order": "ferromagnetic", "kind_of_order_is_decided_in_this_method": false}, "notes_on_the_results": {"notes": ["The remaining notes are on the crystal's structure and ground state.", "Another structure of this formula, one from the Materials Project in space group P31c, lies 7 meV per atom below the crystal.", "The magnetic order is undecided, since the lowest states are too close to rank with confidence.", "The electrons with a U may settle in several states, and this is the lowest that a search found in this cell."]}, "run_times": {"this_property": ["Our DFT code, r²SCAN+U single point with density of states (26 atoms, 108 k-points, 726-point k-mesh for the density of states, spin-polarised): 93 s on 16 vCPUs (AMD EPYC)."]}}